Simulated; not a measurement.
{"material": "Bi₂Te₂S on In₂Se₃-tet", "family": "stacked monolayers of unlike semiconductors", "design": {"first": "In2Se3-tet", "second": "Bi2Te2S"}, "what": "The band offsets of one monolayer on another. The barrier for an electron is the second sheet's conduction edge less the first's, and for a hole the first's valence edge less the second's. Where a sheet's two faces are of different elements, the one named last faces the other sheet. A polar sheet's free structure may be given either way up. No sheet's stability was tested. Structures are Cartesian, in Å.", "method": "The programs are VASP 6.6.1 (our patched build r9) and our DFT code, both without spin polarisation. Each free sheet is relaxed in r²SCAN+rVV10 in VASP, within its structure type, after a rough relaxation in PBEsol. Its band edges against the vacuum are from HSE06 in VASP, plus a shift by spin–orbit coupling. Its r²SCAN edges, which are given for comparison, are also VASP's, without the coupling. For In₂Se₃-tet, the spin–orbit shift is from r²SCAN in VASP. The rise in the vacuum level across In₂Se₃-tet is from HSE06 in VASP, without the coupling. For Bi₂Te₂S, the spin–orbit shift is the difference between HSE06's bands with and without the coupling, in our DFT code. That sheet's bands are then interpolated onto a finer k-mesh, with the help of r²SCAN's bands with the coupling, also from our DFT code. A slightly strained common cell gives the spacing, the binding and the dipole that joining makes, which is added to the offsets. The stack is relaxed in r²SCAN+rVV10 in VASP, with no dipole correction. Its binding and dipole are from single points in r²SCAN+rVV10 in our DFT code, with a dipole correction and without spin–orbit coupling. The common cell stands for a twisted or incommensurate stack, on which the spacing and binding depend. The sheets' mixing of states and screening of each other are left out, as are excitons, and an alloy is one ordered cell. The check against measurements used only VASP, with spin–orbit shifts from r²SCAN, so the steps in our DFT code are untested against measurement.", "check_against_measurements": {"summary": "No barrier for electrons was scored against a measurement in this family. Five between dichalcogenides of Mo, W or Pt were missed by 0.07 eV on average (Baranowski 2017, Li 2021, Catanzaro 2023, Zhao 2024, Zhang 2025). The one that was found for another sheet, from MoS₂ into BN, is converted from two measurements for holes that disagree (Xing 2020, Huberich 2026), and the calculation is 1.3 eV under their mean. The barrier for holes failed its check, mostly through doubtful measurements that it missed by up to 2.8 eV, as from WSe₂ into SnS₂ (Zribi 2019). It was 0.4 to 0.5 eV too small into BN from three dichalcogenides (Ulstrup 2019, Sushko 2020, Magorrian 2022), and 0.4 too large from MoSe₂ into PbI₂ (Xiao 2020). From WS₂ into GaS it is 0.97 eV, against 0.58 for stoichiometric GaS and 0.92 for a sulphur-poor film (Lu 2021). The least change below is a guess from those misses. No binding energy was checked.", "properties": {"barrier for electrons": {"bar": "unchecked", "least_change_taken_as_resolved": "0.6 eV"}}, "failed": {"barrier for holes": "an error in a change of 1.12 eV, against a bar of 0.35 and 1.07 for predicting no change, mostly through three doubtful measurements among nine"}}, "caution": "Some of these results are doubtful; see the notes after them.", "first": {"name": "In2Se3-tet", "formula": "In2Se3", "structure_type": "the polar α form, whose octahedral In is nearer the other sheet for oct, and whose tetrahedral In for tet", "edges_against_the_facing_vacuum_eV": {"r2SCAN": {"valence": -5.31, "conduction": -4.104}, "HSE06": {"valence": -5.556, "conduction": -3.999}, "HSE06_with_spin_orbit_shift": {"valence": -5.501, "conduction": -3.997}}, "edges_in_this_cell's_zone": ["Γ", "Γ"], "gap_eV": 1.504, "least_direct_gap_eV": 1.504, "vacuum_rise_from_far_to_facing_side_eV": -1.433, "before_relaxing": {"symbols": ["Se", "In", "Se", "In", "Se"], "cell": [[4.0348, 0.0, 0.0], [-2.0174, 3.494239, 0.0], [0.0, 0.0, 20.217328]], "positions": [[0.0, 0.0, 7.0], [0.0, 2.329493, 8.199109], [0.0, 2.329493, 10.819109], [2.0174, 1.164746, 12.018218], [0.0, 0.0, 13.217328]]}, "relaxed": {"symbols": ["Se", "In", "Se", "In", "Se"], "cell": [[4.032916, 0.0, 0.0], [-2.016458, 3.492607, 0.0], [0.0, 0.0, 20.744168]], "positions": [[0.0, 0.0, 7.0], [-0.0, 2.328405, 8.237844], [-0.0, 2.328405, 10.748834], [2.016458, 1.164202, 12.42927], [0.0, 0.0, 13.744168]]}}, "second": {"name": "Bi2Te2S", "formula": "Bi2Te2S", "structure_type": "five planes, like Bi₂Te₃", "edges_against_the_facing_vacuum_eV": {"r2SCAN": {"valence": -5.664, "conduction": -4.424}, "HSE06": {"valence": -5.842, "conduction": -4.404}, "HSE06_with_spin_orbit_shift": {"valence": -5.607, "conduction": -5.032}}, "edges_in_this_cell's_zone": ["0.12 Å⁻¹ from Γ", "Γ"], "gap_eV": 0.576, "least_direct_gap_eV": 0.724, "vacuum_rise_from_far_to_facing_side_eV": 0.0, "before_relaxing": {"symbols": ["Te", "Bi", "S", "Bi", "Te"], "cell": [[4.5, 0.0, 0.0], [-2.25, 3.897114, 0.0], [0.0, 0.0, 18.231097]], "positions": [[0.0, 0.0, 7.0], [0.0, 2.598076, 8.5], [2.25, 1.299038, 9.115549], [0.0, 0.0, 9.731097], [0.0, 2.598076, 11.231097]]}, "relaxed": {"symbols": ["Te", "Bi", "S", "Bi", "Te"], "cell": [[4.242655, 0.0, 0.0], [-2.121328, 3.674247, 0.0], [0.0, 0.0, 21.050007]], "positions": [[0.0, 0.0, 7.0], [0.0, 2.449498, 8.779352], [2.121328, 1.224749, 10.525004], [-0.0, 0.0, 12.270655], [0.0, 2.449498, 14.050007]]}}, "alignment": "type II, with electrons in Bi₂Te₂S and holes in In₂Se₃-tet, 0.44 eV apart", "barriers_from_first_into_second_eV": {"electron": -1.065, "hole": 0.136}, "stack": {"principal_strains": [[0.0263, 0.0263], [-0.0244, -0.0244]], "spacing_A": 3.548, "rigid_binding_meV_per_A2": 12.93, "rise_of_second_sheet_by_the_dipole_eV": -0.03, "before_relaxing": {"symbols": ["Se", "In", "Se", "In", "Se", "Se", "In", "Se", "In", "Se", "Se", "In", "Se", "In", "Se", "Se", "In", "Se", "In", "Se", "Se", "In", "Se", "In", "Se", "Se", "In", "Se", "In", "Se", "Se", "In", "Se", "In", "Se", "Te", "Bi", "S", "Bi", "Te", "Te", "Bi", "S", "Bi", "Te", "Te", "Bi", "S", "Bi", "Te", "Te", "Bi", "S", "Bi", "Te", "Te", "Bi", "S", "Bi", "Te", "Te", "Bi", "S", "Bi", "Te", "Te", "Bi", "S", "Bi", "Te"], "cell": [[10.951065, 0.0, 0.0], [-5.475533, 9.483902, 0.0], [0.0, 0.0, 31.223175]], "positions": [[7.039971, 1.354843, 13.744168], [4.693313, 0.903229, 12.506324], [4.693313, 0.903229, 9.995334], [5.475533, 3.161301, 8.314898], [7.039971, 1.354843, 7.0], [6.257751, 5.419373, 13.744168], [3.911094, 4.967758, 12.506324], [3.911094, 4.967758, 9.995334], [4.693314, 7.22583, 8.314898], [6.257751, 5.419373, 7.0], [3.128876, 2.709686, 13.744168], [0.782219, 2.258072, 12.506324], [0.782219, 2.258072, 9.995334], [1.564438, 4.516144, 8.314898], [3.128876, 2.709686, 7.0], [0.0, 0.0, 13.744168], [3.128875, 9.032288, 12.506324], [3.128875, 9.032288, 9.995334], [9.386628, 1.806458, 8.314898], [0.0, 0.0, 7.0], [2.346657, 6.774216, 13.744168], [-1e-06, 6.322602, 12.506324], [-1e-06, 6.322602, 9.995334], [0.782219, 8.580674, 8.314898], [2.346657, 6.774216, 7.0], [-0.782219, 4.06453, 13.744168], [7.822189, 3.612915, 12.506324], [7.822189, 3.612915, 9.995334], [-2.346657, 5.870987, 8.314898], [-0.782219, 4.06453, 7.0], [-1.564438, 8.129059, 13.744168], [-3.911095, 7.677445, 12.506324], [-3.911095, 7.677445, 9.995334], [2.346657, 0.451614, 8.314898], [-1.564438, 8.129059, 7.0], [8.132189, 2.879686, 24.223175], [6.567751, 1.073229, 22.443823], [5.785532, 3.331301, 20.698171], [8.132189, 2.879686, 18.95252], [6.567751, 1.073229, 17.173168], [5.003314, 5.589373, 24.223175], [3.438875, 3.782915, 22.443823], [2.656656, 6.040988, 20.698171], [5.003314, 5.589373, 18.95252], [3.438875, 3.782915, 17.173168], [4.221095, 1.524843, 24.223175], [-2.818877, 9.202288, 22.443823], [1.874437, 1.976458, 20.698171], [4.221095, 1.524843, 18.95252], [-2.818877, 9.202288, 17.173168], [1.874438, 8.299059, 24.223175], [0.309999, 6.492602, 22.443823], [-0.47222, 8.750674, 20.698171], [1.874438, 8.299059, 18.95252], [0.309999, 6.492602, 17.173168], [1.092219, 4.23453, 24.223175], [-0.472219, 2.428072, 22.443823], [-1.254439, 4.686144, 20.698171], [1.092219, 4.23453, 18.95252], [-0.472219, 2.428072, 17.173168], [0.31, 0.17, 24.223175], [4.221094, 7.847445, 22.443823], [8.914408, 0.621615, 20.698171], [0.31, 0.17, 18.95252], [4.221094, 7.847445, 17.173168], [-2.036657, 6.944216, 24.223175], [7.34997, 5.137759, 22.443823], [6.567751, 7.395831, 20.698171], [-2.036657, 6.944216, 18.95252], [7.34997, 5.137759, 17.173168]]}, "relaxed": {"symbols": ["Se", "In", "Se", "In", "Se", "Se", "In", "Se", "In", "Se", "Se", "In", "Se", "In", "Se", "Se", "In", "Se", "In", "Se", "Se", "In", "Se", "In", "Se", "Se", "In", "Se", "In", "Se", "Se", "In", "Se", "In", "Se", "Te", "Bi", "S", "Bi", "Te", "Te", "Bi", "S", "Bi", "Te", "Te", "Bi", "S", "Bi", "Te", "Te", "Bi", "S", "Bi", "Te", "Te", "Bi", "S", "Bi", "Te", "Te", "Bi", "S", "Bi", "Te", "Te", "Bi", "S", "Bi", "Te"], "cell": [[10.951065, 0.0, 0.0], [-5.475533, 9.483902, 0.0], [0.0, 0.0, 31.383374]], "positions": [[7.049731, 1.36117, 13.58082], [4.686352, 0.897514, 12.43165], [4.691458, 0.899582, 9.916726], [5.475331, 3.161643, 8.26775], [7.040762, 1.35358, 7.004002], [6.243432, 5.421219, 13.607724], [3.90546, 4.969975, 12.434734], [3.907555, 4.968933, 9.919216], [4.692738, 7.227414, 8.268674], [6.25807, 5.4213, 7.003434], [3.124898, 2.697297, 13.6068], [0.774994, 2.253624, 12.441611], [0.781218, 2.259575, 9.924457], [1.562836, 4.518085, 8.268537], [3.127651, 2.709983, 7.002839], [0.003098, 0.003689, 13.638674], [3.141309, 9.022787, 12.438726], [3.130054, 9.031203, 9.92259], [9.388299, 1.805555, 8.268771], [0.001023, -0.00019, 7.005104], [2.3486, 6.772267, 13.631233], [0.003324, 6.323059, 12.44082], [0.002673, 6.323137, 9.922455], [0.781543, 8.577648, 8.26772], [2.347203, 6.77459, 7.0], [-0.785316, 4.073131, 13.625613], [7.826921, 3.623482, 12.429619], [7.82532, 3.616049, 9.915695], [-2.344267, 5.870725, 8.268176], [-0.781883, 4.063784, 7.000128], [-1.557273, 8.124107, 13.625238], [-3.912941, 7.68454, 12.444777], [-3.91053, 7.676595, 9.927071], [2.345587, 0.451612, 8.268921], [-1.565504, 8.128792, 7.001011], [8.131949, 2.87897, 24.383273], [6.56902, 1.073275, 22.56151], [5.788792, 3.332495, 20.767673], [8.138383, 2.88149, 18.99967], [6.554357, 1.067551, 17.194004], [5.004527, 5.58892, 24.381861], [3.438822, 3.781329, 22.562658], [2.654884, 6.038937, 20.767207], [5.001951, 5.593046, 18.991032], [3.447624, 3.800036, 17.173267], [4.220902, 1.526101, 24.383374], [-2.820557, 9.201991, 22.55946], [1.86726, 1.97966, 20.773644], [4.215287, 1.52407, 18.999897], [-2.82854, 9.209964, 17.156494], [1.873654, 8.298435, 24.381898], [0.309545, 6.493414, 22.564958], [-0.474482, 8.756983, 20.767813], [1.875048, 8.292018, 18.990729], [0.304728, 6.492444, 17.15026], [1.092477, 4.235097, 24.381402], [-0.471475, 2.425, 22.562118], [-1.249288, 4.684238, 20.762586], [1.089701, 4.236308, 18.985476], [-0.46941, 2.414883, 17.156568], [0.309641, 0.169786, 24.383246], [4.22297, 7.84973, 22.559545], [8.909434, 0.615943, 20.775556], [0.309566, 0.168973, 18.97944], [4.223048, 7.846871, 17.151326], [-2.036134, 6.944426, 24.382434], [7.348405, 5.139617, 22.561637], [6.573824, 7.39482, 20.780285], [-2.033447, 6.94429, 18.984697], [7.364828, 5.131518, 17.173342]]}}, "notes_on_the_results": {"warnings": ["One barrier is too near zero for this method to settle the type of alignment."]}, "run_times": ["HSE06 bands of a free sheet in our DFT code, on 12×12 k-points (5 atoms): 15 s on 16 vCPUs (AMD EPYC).", "HSE06 bands of a free sheet with spin–orbit coupling in our DFT code, on 12×12 k-points (5 atoms): 1,096 s on 16 vCPUs (Intel Xeon).", "r²SCAN bands of a free sheet with spin–orbit coupling in our DFT code, on 24×24 k-points (5 atoms): 25 s on 16 vCPUs (Intel Xeon).", "single point in r²SCAN+rVV10, in our DFT code (70 atoms): 80 s on 16 vCPUs (Intel Xeon).", "single point in r²SCAN+rVV10, in our DFT code, 2 runs (35 atoms): 27 to 29 s each on 8 vCPUs (AMD EPYC, Intel Xeon)."]}